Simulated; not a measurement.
{"material": "amorphous Al₆₉Si₂₃La₈ oxide", "family": "amorphous high-κ oxides", "design": {"base": "Al", "second": "La", "second_percent": 8, "third": "Si", "third_percent": 23, "fourth": null, "fourth_percent": 0, "nitrogen": 0}, "nominal_atomic_percent": {"Al": 26.39, "La": 3.06, "O": 61.76, "Si": 8.8}, "method": "One cell of this glass, which learned potentials quenched from the melt and DFT then relaxed. One cell's values scatter about the glass's. Springs kept the hot anions from pairing. So fast a quench leaves more disorder than a real glass has, and the composition may really crystallise or unmix. VASP then calculated the cells in r²SCAN+rVV10 at one k-point, without spin. A cell counts as relaxed if no force is over 0.15 eV/Å. A learned potential proposes how the ions follow a strain or a field, and directions in which it slides are pinned. That can leave one cell's modulus a fifth too high. The moduli are Voigt's averages, an upper bound. Neighbours are counted within 1.32 times the cation's usual distance to its three nearest anions, and their means are over the cations. The mean bond length averages each kind of bond's median. The formation energy is from the elements' crystals and molecules, whose runs had their own cutoff and k-meshes, with no correction. The electrons' responses are plain r²SCAN's. The spectrum is of independent electrons on a finer mesh, with the empty bands raised by HSE06's shift. Tauc's line is fitted where α is 30,000 to 200,000 per cm, and no gap is given where it ends well below the cells' lowest transitions. The index is at 633 nm, from ε∞ in a finite field, with that spectrum's dispersion.", "check_against_measurements": {"summary": "Against measurements on dense films and bulk glasses of oxides and oxynitrides, this method's mean error, and its root-mean-square error in a change, were: density 1% low and 5% (45 cases); Young's modulus 18% low and 21% (29 cases); index 1% high and 3% (34 cases); dielectric constant κ 3% low and 37% (76 cases); Tauc gap 13% low and 23% (31 cases, and 1 with no value). Over amorphous materials of all sorts, they were 1% high and 2% for 50 bond lengths, and 1% high and 13% for 53 coordination numbers. No formation energy or thermal conductivity was compared.", "properties": {"density": {"bar": "met", "least_change_taken_as_resolved": "12%"}, "Young's modulus": {"bar": "missed, with an error in a change of 21% (23% among films), against a bar of 11% and 64% for predicting no change", "least_change_taken_as_resolved": "26%"}, "refractive index": {"bar": "missed, with an error in a change of 4.1% among films, against a bar of 3.5% and 19% for predicting no change", "least_change_taken_as_resolved": "7%"}, "dielectric constant κ": {"bar": "missed, with an error in a change of 37% (45% among films), against a bar of 15% and 90% for predicting no change", "least_change_taken_as_resolved": "57%"}, "Tauc gap": {"bar": "missed, with an error in a change of 23%, against a bar of 9% and 39% for predicting no change", "least_change_taken_as_resolved": "26%"}, "mean bond length": {"bar": "missed, with an error in a change of 2.7% among films, against a bar of 2% and 22% for predicting no change", "least_change_taken_as_resolved": "4%"}, "mean coordination number": {"bar": "missed, with an error in a change of 13% (15% among films), against a bar of 10% and 69% for predicting no change", "least_change_taken_as_resolved": "17%"}}}, "atoms_in_the_cell": {"Al": 27, "La": 3, "O": 63, "Si": 9}, "density_g_per_cm3": 3.405, "youngs_modulus_gpa": 135.73, "mean_coordination": 4.667, "mean_bond_length_angstrom": 1.853, "formation_energy_ev_per_atom": -3.207, "static_dielectric_constant": 8.991, "refractive_index": 1.684, "tauc_gap_ev": 6.468, "bulk_modulus_gpa": 103.396, "shear_modulus_gpa": 52.969, "electronic_dielectric_constant": 2.8, "hse06_gap_between_levels_at_gamma_ev": 5.682, "failures": [], "structure_from_the_learned_potential": {"cubic_cell_side_angstrom": 10.569, "positions_angstrom": {"Al": [[5.961, 9.174, 8.494], [8.739, 5.878, 0.046], [10.216, 0.417, 4.8], [3.142, 7.139, 5.179], [1.949, 7.342, 0.694], [6.103, 3.964, 9.437], [3.545, 0.9, 9.693], [1.118, 9.836, 9.677], [5.405, 5.443, 2.943], [9.534, 6.93, 8.158], [3.004, 4.538, 4.592], [0.136, 8.198, 5.739], [8.449, 5.384, 2.66], [3.015, 9.806, 4.946], [1.292, 2.087, 0.715], [4.179, 5.166, 7.26], [8.708, 9.063, 10.204], [2.034, 7.008, 8.113], [0.336, 5.132, 4.434], [9.937, 8.141, 2.543], [6.514, 3.346, 6.297], [5.958, 6.544, 9.182], [8.996, 9.831, 7.636], [1.242, 10.188, 2.182], [5.059, 1.913, 4.577], [8.225, 2.912, 4.079], [4.617, 0.813, 7.311]], "La": [[7.218, 6.734, 5.779], [7.514, 0.002, 2.776], [1.809, 2.485, 7.475]], "O": [[8.736, 7.395, 9.704], [4.751, 10.418, 8.845], [5.851, 6.65, 1.751], [4.382, 8.565, 5.014], [4.833, 5.151, 8.931], [3.392, 6.798, 6.96], [1.848, 8.106, 9.583], [6.436, 2.975, 4.349], [7.052, 8.832, 4.567], [1.047, 1.503, 4.987], [4.251, 5.834, 4.264], [1.875, 8.522, 5.238], [0.52, 7.292, 7.28], [1.864, 5.994, 4.696], [7.022, 3.053, 8.187], [0.937, 8.397, 1.693], [7.978, 2.273, 2.282], [0.835, 0.275, 0.566], [1.54, 5.651, 0.651], [5.511, 7.981, 10.133], [8.25, 3.538, 5.866], [10.439, 9.913, 3.366], [0.207, 4.367, 6.047], [7.148, 5.401, 9.785], [10.212, 9.898, 6.161], [2.018, 5.34, 8.641], [6.094, 7.519, 7.761], [8.468, 2.152, 10.18], [9.418, 4.369, 3.701], [8.753, 1.254, 4.461], [5.382, 9.322, 1.909], [5.448, 0.219, 4.268], [4.591, 4.047, 2.21], [2.98, 10.051, 3.117], [5.886, 9.955, 6.754], [9.671, 3.178, 8.05], [8.761, 9.199, 1.392], [3.182, 2.312, 0.486], [1.506, 3.86, 3.719], [7.035, 5.504, 3.644], [5.793, 4.926, 6.516], [3.16, 4.107, 6.309], [4.897, 1.345, 2.144], [10.38, 2.766, 1.358], [1.182, 3.239, 9.842], [3.873, 2.123, 8.383], [10.049, 9.596, 9.12], [1.661, 1.471, 2.472], [5.705, 2.883, 0.133], [8.579, 0.961, 7.625], [3.411, 10.343, 0.568], [1.997, 0.495, 8.853], [3.5, 7.587, 1.349], [10.146, 5.455, 9.542], [7.54, 9.681, 9.066], [8.398, 4.44, 1.112], [5.423, 2.0, 6.306], [3.321, 0.423, 6.139], [10.011, 7.243, 4.292], [8.77, 5.601, 7.253], [9.2, 6.66, 1.748], [3.45, 2.573, 4.21], [8.759, 8.14, 7.035]], "Si": [[9.401, 4.191, 6.815], [1.086, 4.86, 9.89], [4.148, 10.431, 1.969], [4.569, 2.762, 1.249], [8.848, 2.86, 1.048], [5.748, 9.498, 5.217], [1.865, 2.283, 3.829], [8.419, 2.222, 8.553], [5.039, 7.863, 1.13]]}}, "structure_relaxed_by_dft": {"cubic_cell_side_angstrom": 10.548, "positions_angstrom": {"Al": [[5.95, 9.16, 8.473], [8.719, 5.86, 0.042], [10.196, 0.418, 4.797], [3.115, 7.137, 5.164], [1.952, 7.318, 0.704], [6.076, 3.952, 9.413], [3.555, 0.91, 9.686], [1.128, 9.817, 9.648], [5.396, 5.449, 2.936], [9.53, 6.903, 8.148], [3.003, 4.54, 4.567], [0.09, 8.177, 5.754], [8.441, 5.379, 2.653], [2.971, 9.795, 4.962], [1.284, 2.071, 0.702], [4.165, 5.161, 7.241], [8.701, 9.045, 10.179], [2.042, 6.995, 8.102], [0.34, 5.102, 4.421], [9.916, 8.115, 2.547], [6.494, 3.332, 6.273], [5.948, 6.534, 9.156], [8.967, 9.807, 7.617], [1.236, 10.163, 2.175], [5.058, 1.911, 4.524], [8.211, 2.905, 4.068], [4.616, 0.818, 7.298]], "La": [[7.22, 6.699, 5.76], [7.526, 10.535, 2.793], [1.827, 2.475, 7.441]], "O": [[8.72, 7.379, 9.679], [4.764, 10.415, 8.843], [5.858, 6.64, 1.732], [4.347, 8.555, 5.011], [4.814, 5.148, 8.913], [3.385, 6.791, 6.941], [1.858, 8.089, 9.574], [6.426, 2.981, 4.322], [7.026, 8.797, 4.569], [1.039, 1.509, 4.975], [4.244, 5.843, 4.25], [1.837, 8.506, 5.238], [0.529, 7.268, 7.278], [1.849, 5.988, 4.669], [6.992, 3.042, 8.164], [0.938, 8.373, 1.7], [7.964, 2.255, 2.281], [0.82, 0.263, 0.559], [1.547, 5.626, 0.662], [5.504, 7.979, 10.102], [8.23, 3.529, 5.853], [10.41, 9.898, 3.362], [0.216, 4.334, 6.03], [7.132, 5.383, 9.757], [10.195, 9.895, 6.163], [2.028, 5.327, 8.626], [6.085, 7.508, 7.734], [8.444, 2.123, 10.16], [9.399, 4.35, 3.692], [8.733, 1.253, 4.466], [5.383, 9.313, 1.91], [5.424, 0.207, 4.249], [4.568, 4.06, 2.213], [2.967, 10.033, 3.131], [5.861, 9.942, 6.743], [9.647, 3.155, 8.041], [8.746, 9.179, 1.388], [3.172, 2.316, 0.492], [1.505, 3.854, 3.691], [7.025, 5.503, 3.635], [5.778, 4.911, 6.501], [3.15, 4.108, 6.283], [4.88, 1.365, 2.173], [10.363, 2.77, 1.348], [1.186, 3.217, 9.811], [3.898, 2.14, 8.38], [10.041, 9.567, 9.087], [1.65, 1.459, 2.459], [5.699, 2.876, 0.143], [8.533, 0.951, 7.589], [3.413, 10.34, 0.584], [2.013, 0.502, 8.84], [3.502, 7.582, 1.357], [10.133, 5.441, 9.525], [7.538, 9.65, 9.029], [8.374, 4.428, 1.112], [5.405, 1.988, 6.263], [3.283, 0.418, 6.17], [9.957, 7.241, 4.284], [8.762, 5.581, 7.248], [9.187, 6.646, 1.73], [3.441, 2.568, 4.201], [8.779, 8.113, 6.992]], "Si": [[9.387, 4.17, 6.806], [1.093, 4.838, 9.871], [4.143, 10.418, 1.993], [4.555, 2.769, 1.256], [8.825, 2.848, 1.043], [5.717, 9.473, 5.209], [1.863, 2.279, 3.809], [8.384, 2.204, 8.533], [5.041, 7.86, 1.125]]}}, "run_times": ["melt and quench on the learned potential PET-MAD-S 1.6 (with VASP's single points, to correct its pressure), 6 runs (102 atoms): 4,960 to 9,376 s each on 4 vCPUs (AMD EPYC).", "r²SCAN+rVV10 relaxation in VASP, 6 runs (102 atoms): 404 to 854 s each on 16 vCPUs (AMD EPYC).", "r²SCAN response to a field in VASP, 4 runs (102 atoms): 958 to 2,828 s each on 16 vCPUs (AMD EPYC, Intel Xeon).", "r²SCAN+rVV10 force constants in VASP, 4 runs (102 atoms): 523 to 2,156 s each on 16 vCPUs (AMD EPYC, Intel Xeon).", "r²SCAN+rVV10 elastic constants in VASP, 6 runs (102 atoms): 839 to 1,062 s each on 16 vCPUs (AMD EPYC, Intel Xeon).", "HSE06 levels in VASP, 4 runs (102 atoms): 109 to 216 s each on 16 vCPUs (AMD EPYC, Intel Xeon).", "r²SCAN optical spectrum in VASP, 4 runs (102 atoms): 351 to 837 s each on 16 vCPUs (AMD EPYC, Intel Xeon).", "r²SCAN response to a field in VASP (again, by damped steps, as the Born charges had missed their sum rule) (102 atoms): 1,314 s on 16 vCPUs (AMD EPYC)."]}